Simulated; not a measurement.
{"what": "The passage of one W atom through monolayer h-BN with a single N vacancy.", "series": ["Metals through monolayer h-BN with a single N vacancy (the metal changes)", "W through openings in monolayer h-BN (the opening changes)"], "method": "Plane-wave PAW DFT in our DFT code, with a smooth cutoff about 510 eV, Gaussian smearing of 0.01 eV, a dipole correction and a search for lower electronic states at each minimum and top. Structures, and every value that names no other method, are from r²SCAN+rVV10 on Γ alone, at its own lattice constant. The values of HSE06+rVV10, rev-vdW-DF2, RPBE are single points at those structures, and not their own minima or saddles. HSE06's rVV10 has our DFT code's own fitted damping. RPBE has no dispersion. The periodic cell is neutral, with one guest, and the sheet free-standing, with no substrate, metal film or field. Energies are static, with no zero-point or thermal terms, and with collinear spin and no spin–orbit coupling.", "search": "The learned potential PET-MAD-S 1.6 proposed the structures: it dropped the atom on up to ten spots of each face (or of one, where they're alike) and put it at 16 random places in the sheet, all within 2.3 Å of the defect's middle, and relaxed 15 ways through, of which 1 had its minima relaxed in DFT. The minima and tops given here were then relaxed in r²SCAN+rVV10, with every atom free and the cell fixed, the tops by a climbing elastic band. The atom was also dropped into the widest channel in r²SCAN+rVV10 itself. The path is the lowest over all those hops, which may be joined through copies by symmetry. Hops that looked far lower than the highest weren't climbed. No path was tried on which the atom stays behind in place of one of the sheet's, so a lower route may exist.", "lab_check": "The barriers are unchecked, as we found no measured one for a metal's passage through a known opening. Against related measurements, mostly on supported sheets or bulk crystals, r²SCAN+rVV10 missed two of our marks. Taking a top under the free atom's energy plus 0.3 eV as passable, it gave 4 of 5 reported outcomes (3 of them inferred with DFT's help), but not the only one that was blocked, Au at bilayer silica. For K on graphene it gave a binding 46% (0.46 eV) stronger, and a height just over 7% lower, than those on graphite, against marks of 25% and 7%. It met our marks on 6 bond lengths in graphene's holes (1.2% off on average; 4 are EXAFS fits of N-doped carbon powders) and on adatoms' sites and magnetism (5 of 6 right, but not Co's site).", "known_errors": "The search can miss a lower path or minimum. A second one, with other random starts and twice the effort, moved 5 of 58 random cases' barriers by over 0.1 eV: one down by 0.4 eV (53%), and four up by 8 to 14%. Another learned potential led DFT to a barrier over 0.1 eV lower in 2 of 27 (by 4 to 5%), and to such a deeper minimum in 1 of 28 (by 7% of its binding). Cells about twice as large moved 10 barriers by 0.05 eV on average (1.5% of their mean, but 45% of the smallest), and their binding energies by up to 7%, though the cases that depend most on the k-mesh weren't among them. In 4 cases VASP, on the same structures, differed by up to 0.02 eV in the barrier (at most 8%) and up to 0.13 eV in the binding energy (29% of that one).", "definitions": "A minimum counts if the guest has pulled none of the sheet's atoms from its place and lies within 3.1 Å of the defect's axis, or else only where no other was found. A landing is the lowest such one that an atom dropped from that side relaxed into, which can lie within the sheet, or at which the proposed paths stopped at over 0.5 Å from the middle on that side, if the way from there has the same top. A barrier is the path's top over that landing, so it leaves out the energy to get away again afterwards. The binding energy is the free atom's and the empty sheet's, less that of the deepest minimum that counts, which needn't lie on the path. A height is over the sheet's middle plane, as that lies about the atom. The solid metal is bcc W.", "empty_sheet": {"cell": "B36N35", "unstrained_lattice_constant_A": 2.499, "faces_are_alike": false, "widest_straight_channel_radius_to_the_nuclei_A": 1.39, "buckling_A": 0.49, "cell_moment_muB": {"r²SCAN+rVV10": 1.0, "HSE06+rVV10": 1.0, "rev-vdW-DF2": 1.0, "RPBE": 1.0}, "highest_filled_and_lowest_empty_level_from_the_upper_vacuum_eV": {"r²SCAN+rVV10": [-3.67, -2.22], "HSE06+rVV10": [-3.92, -2.13]}, "about": "This is the lowest form that was found from starts near the plain cut. One whose atoms have hopped to other sites could be lower.", "largest_move_as_the_opening_relaxed_A": 0.35}, "free_atom_moment_muB": {"r²SCAN+rVV10": 6.0, "HSE06+rVV10": 6.0, "rev-vdW-DF2": 6.0, "RPBE": 6.0}, "outcome": "In r²SCAN+rVV10 the cell's moment is 3 μB at the upper landing and 1 at the top, so the barrier assumes that the spin changes freely on the way. In r²SCAN+rVV10 the opening holds the atom 4.3 eV more tightly than the perfect sheet does, so getting away costs more than passing.", "energies": {"barrier_from_above_eV": {"r²SCAN+rVV10": 2.65, "HSE06+rVV10": 2.75, "rev-vdW-DF2": 2.57, "RPBE": 2.74}, "barrier_from_below_eV": {"r²SCAN+rVV10": 2.65, "HSE06+rVV10": 2.75, "rev-vdW-DF2": 2.57, "RPBE": 2.74}, "binding_energy_eV": {"r²SCAN+rVV10": 4.69, "HSE06+rVV10": 4.73, "rev-vdW-DF2": 4.96, "RPBE": 4.11}, "top_over_the_free_atom_eV": {"r²SCAN+rVV10": -2.03, "HSE06+rVV10": -1.98, "rev-vdW-DF2": -2.39, "RPBE": -1.38}, "deepest_minimum_over_the_solid_metal_eV": {"r²SCAN+rVV10": 3.67}, "top_over_the_solid_metal_eV": {"r²SCAN+rVV10": 6.32}, "deepest_minimum_over_an_adatom_on_the_perfect_sheet_eV": {"r²SCAN+rVV10": -4.35, "HSE06+rVV10": -4.4, "rev-vdW-DF2": -4.62, "RPBE": -4.23}, "top_over_an_adatom_on_the_perfect_sheet_eV": {"r²SCAN+rVV10": -1.69, "HSE06+rVV10": -1.65, "rev-vdW-DF2": -2.05, "RPBE": -1.49}}, "agreement": {"barrier_from_above": "The 4 functionals span 0.18 eV (7% of r²SCAN+rVV10's value), and agree on the sign.", "binding_energy": "The 4 functionals span 0.85 eV (18% of r²SCAN+rVV10's value), and agree on the sign.", "top_over_the_free_atom": "The 4 functionals span 1.01 eV (50% of r²SCAN+rVV10's value), and agree on the sign."}, "rates": {"about": "log₁₀ of the passages a second of an atom at the upper landing, by Arrhenius's law with an assumed, and not calculated, attempt frequency of 10¹³ per second. It leaves out getting away on the far side, and the atom's leaving by easier ways.", "at_100_C": {"r²SCAN+rVV10": -22.8, "HSE06+rVV10": -24.1, "rev-vdW-DF2": -21.7, "RPBE": -24.0, "spread_in_decades": 2.4}, "at_400_C": {"r²SCAN+rVV10": -6.8, "HSE06+rVV10": -7.6, "rev-vdW-DF2": -6.2, "RPBE": -7.5, "spread_in_decades": 1.3}}, "landing_from_above": {"height_A": 1.74, "nearest_neighbours_A": {"B": [2.12, 2.12, 2.12]}, "guest_hirshfeld_moment_muB": 2.35, "guest_bader_charge_e": 0.26, "largest_move_of_a_sheet_atom_A": 1.0, "cell_moment_muB": {"r²SCAN+rVV10": 3.0, "HSE06+rVV10": 3.0, "rev-vdW-DF2": 1.0, "RPBE": 3.0}, "highest_filled_and_lowest_empty_level_from_the_upper_vacuum_eV": {"r²SCAN+rVV10": [-4.3, -3.14], "HSE06+rVV10": [-4.76, -2.92]}}, "landing_from_below": {"height_A": -1.74, "nearest_neighbours_A": {"B": [2.12, 2.12, 2.12]}, "guest_hirshfeld_moment_muB": 2.35, "guest_bader_charge_e": 0.26, "largest_move_of_a_sheet_atom_A": 0.81, "cell_moment_muB": {"r²SCAN+rVV10": 3.0, "HSE06+rVV10": 3.0, "rev-vdW-DF2": 1.0, "RPBE": 3.0}, "highest_filled_and_lowest_empty_level_from_the_upper_vacuum_eV": {"r²SCAN+rVV10": [-4.73, -3.56], "HSE06+rVV10": [-5.25, -3.41]}}, "top_of_the_path": {"height_A": 0.62, "nearest_neighbours_A": {"B": [1.94, 2.02, 2.33, 2.43], "N": [1.96, 2.22, 2.39]}, "guest_hirshfeld_moment_muB": 1.16, "guest_bader_charge_e": 0.97, "sheet_bonds_opened": ["B–N from 1.46 to 3.22 Å"], "largest_move_of_a_sheet_atom_A": 1.4, "cell_moment_muB": {"r²SCAN+rVV10": 1.0, "HSE06+rVV10": 1.0, "rev-vdW-DF2": 1.0, "RPBE": 1.0}, "highest_filled_and_lowest_empty_level_from_the_upper_vacuum_eV": {"r²SCAN+rVV10": [-4.34, -2.78], "HSE06+rVV10": [-4.73, -2.5]}, "energy_of_bending_the_sheet_alone_eV": 6.55}, "path": {"about": "From above to below, in r²SCAN+rVV10. Energies count from the landing from above, and the images' include the smearing's entropy.", "steps": [{"minimum_eV": 0.0, "height_A": 1.74, "nearest_neighbours_A": {"B": [2.12, 2.12, 2.12]}}, {"hop": "climbed", "top_eV": 2.25, "images_height_A": [1.74, 1.65, 1.36, 1.34, 0.86, 0.88], "images_eV": [0.0, 0.49, 1.74, 2.25, 0.13, 0.11], "images_cell_moment_muB": [3.0, 1.0, 1.0, 1.0, 1.0, 1.0]}, {"minimum_eV": 0.11, "height_A": 0.88, "nearest_neighbours_A": {"N": [1.89, 1.89], "B": [1.92, 2.5, 2.5]}}, {"hop": "climbed", "top_eV": 2.65, "images_height_A": [0.88, 0.87, 1.16, 0.62, -0.41, -0.6], "images_eV": [0.11, 0.14, 2.0, 2.65, 2.22, 2.09], "images_cell_moment_muB": [1.0, 1.0, 1.0, 1.0, 1.0, 1.0]}, {"minimum_eV": 2.09, "height_A": -0.6, "nearest_neighbours_A": {"N": [1.96, 2.2, 2.42], "B": [2.0, 2.05, 2.28, 2.47]}}, {"hop": "climbed", "top_eV": 2.53, "images_height_A": [-0.6, -0.97, -1.27, -1.44, -1.72, -1.74], "images_eV": [2.09, 2.53, 2.01, 1.87, 0.22, 0.0], "images_cell_moment_muB": [1.0, 1.0, 1.0, 1.0, 3.0, 3.0]}, {"minimum_eV": 0.0, "height_A": -1.74, "nearest_neighbours_A": {"B": [2.12, 2.12, 2.12]}}], "crosses_this_far_from_the_axis_A": 1.1}, "structures": {"about": "Cartesian positions in Å, from r²SCAN+rVV10, of the guest and of 24 of the sheet's atoms about its way.", "cell": [[14.996, 0.0, 0.0], [-7.498, 12.987, 0.0], [0.0, 0.0, 14.0]], "empty": ["B -1.09 0.70 0.12", "B -2.47 2.87 -0.01", "N -1.21 2.15 -0.03", "B 1.24 -3.60 -0.13", "B 0.00 -1.43 -0.35", "N 1.23 -2.14 -0.17", "B 1.09 0.70 0.12", "N 2.39 0.00 0.14", "B 0.00 2.91 -0.05", "N 1.21 2.15 -0.03", "N 0.00 4.34 -0.08", "B 2.47 -1.44 0.01", "N 3.73 -2.16 0.04", "B 3.68 0.71 0.12", "N 4.96 0.00 0.12", "B 2.47 2.87 -0.01", "N 3.72 2.15 0.07", "N 2.49 4.32 -0.05", "B -3.68 0.71 0.12", "N -2.39 0.00 0.14", "N -3.72 2.15 0.07", "B -1.24 -3.60 -0.13", "B -2.47 -1.44 0.00", "N -1.23 -2.14 -0.17"], "landing_from_above": ["W 0.00 0.00 2.10", "B -1.34 0.77 0.65", "B -2.50 2.89 0.07", "N -1.26 2.18 0.28", "B 1.25 -3.61 0.07", "B 0.00 -1.55 0.65", "N 1.26 -2.19 0.28", "B 1.34 0.77 0.65", "N 2.52 0.00 0.28", "B 0.00 2.89 0.22", "N 1.26 2.18 0.28", "N 0.00 4.32 0.02", "B 2.50 -1.45 0.22", "N 3.75 -2.16 0.02", "B 3.76 0.72 0.07", "N 5.00 0.00 -0.05", "B 2.50 2.89 0.07", "N 3.75 2.17 0.02", "N 2.50 4.33 -0.05", "B -3.76 0.72 0.07", "N -2.52 0.00 0.28", "N -3.75 2.17 0.02", "B -1.25 -3.61 0.07", "B -2.50 -1.45 0.22", "N -1.26 -2.19 0.28"], "landing_from_below": ["W 0.00 0.00 -2.10", "B -1.34 0.77 -0.65", "B -2.50 2.89 -0.07", "N -1.26 2.18 -0.28", "B 1.25 -3.61 -0.07", "B 0.00 -1.55 -0.64", "N 1.26 -2.19 -0.28", "B 1.34 0.77 -0.65", "N 2.52 0.00 -0.28", "B 0.00 2.89 -0.21", "N 1.26 2.18 -0.28", "N 0.00 4.32 -0.02", "B 2.50 -1.45 -0.22", "N 3.75 -2.16 -0.02", "B 3.76 0.72 -0.07", "N 5.00 0.00 0.05", "B 2.50 2.89 -0.07", "N 3.75 2.17 -0.02", "N 2.50 4.33 0.05", "B -3.76 0.72 -0.07", "N -2.52 0.00 -0.28", "N -3.75 2.17 -0.02", "B -1.25 -3.61 -0.07", "B -2.50 -1.45 -0.21", "N -1.26 -2.19 -0.28"], "top_of_the_path": ["W 0.62 0.68 0.62", "B -1.40 0.68 0.61", "B -2.49 2.89 0.44", "N -1.23 2.18 0.74", "B 1.27 -3.67 -0.24", "B 0.10 -1.42 -0.25", "N 1.30 -2.25 -0.28", "B 1.15 0.13 -1.16", "N 2.46 -0.10 -0.33", "B 0.04 3.03 0.78", "N 1.33 2.45 1.07", "N 0.00 4.41 0.41", "B 2.54 -1.55 -0.25", "N 3.78 -2.22 -0.18", "B 3.69 0.72 -0.11", "N 4.95 0.00 -0.12", "B 2.51 2.98 0.47", "N 3.69 2.16 0.12", "N 2.52 4.40 0.21", "B -3.80 0.73 0.19", "N -2.56 -0.01 0.24", "N -3.75 2.17 0.30", "B -1.22 -3.57 -0.26", "B -2.48 -1.43 -0.07", "N -1.20 -2.11 -0.26"]}, "run_times": ["relaxation with r²SCAN+rVV10 in our DFT code (2 atoms): 4 s on 8 vCPUs (AMD EPYC).", "starting structures, relaxed by the learned potential PET-MAD-S 1.6 (71 atoms): 65 s on 4 vCPUs (AMD EPYC).", "r²SCAN+rVV10 relaxations in our DFT code, with searches for lower electronic states, 21 runs (71 to 72 atoms): 63 to 434 s each on 16 vCPUs (AMD EPYC).", "a search for resting places and paths, by the learned potential PET-MAD-S 1.6 (72 atoms): 2,145 s on 8 vCPUs (AMD EPYC).", "r²SCAN+rVV10 climbing elastic band in our DFT code, with a search for lower electronic states at its top, 3 runs (72 atoms): 736 to 1,032 s each on 16 vCPUs (AMD EPYC).", "single points in our DFT code, with searches for lower electronic states, by r²SCAN+rVV10, rev-vdW-DF2, RPBE, 5 runs (1 to 72 atoms): 49 to 289 s each on 16 vCPUs (AMD EPYC).", "HSE06+rVV10 single point in our DFT code, started from r²SCAN+rVV10's, with searches for lower electronic states, 5 runs (1 to 72 atoms): 19 to 24 s each on one H200.", "single points in our DFT code, with searches for lower electronic states, by r²SCAN+rVV10 (71 atoms): 71 s on 16 vCPUs (AMD EPYC).", "r²SCAN+rVV10 relaxation of the solid metal in our DFT code (1 atoms): 9 s on 8 vCPUs (AMD EPYC)."]}